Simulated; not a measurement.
{"formula": "AgCd2AlO4", "space_group": "I-42m", "property": "point defect", "of": {"defect": "F on O's site"}, "method": {"name": "HSE06 supercell at one k-point, with the atoms held where r²SCAN left them after a search in PBEsol, and corrected for its size", "program": "VASP 6.6.1, with our DFT code for the band gap and the permittivities, and pydefect 0.10.1 for the correction"}, "notes": ["Charges from +1 to −1 were calculated, in a supercell of 64 atoms whose images lie 10.2 Å apart. There, at one mean-value k-point, away from Γ, VASP relaxed nine defect structures with PBEsol, and then, with r²SCAN, the best at each charge that the defect held. A relaxation stops, often at its first step in the second functional, once it is predicted to gain under 4 meV more in the first or 8 meV in the second, and that gain is counted. One that runs out of steps may have up to 50 meV left. The size correction (after Kumagai and Oba) uses a static permittivity of 9.7 to 19.1 by axis.", "Only the nearest neighbours are listed, so longer bonds may be left out.", "A shallow level's depth isn't the hybrid's own, since the model takes its mass and permittivity from the study in r²SCAN.", "The remaining notes are on the crystal's structure and ground state.", "r²SCAN puts Cu's and Ag's filled d levels too high, so such a compound's gap is typically 0.8 to 1.5 eV too narrow, and can close."], "caution": "Some of these results are doubtful; see the notes after them.", "structure": {"cell": {"a": 5.116, "c": 8.756}, "sites": [["Ag", "2a", 0, 0, 0], ["Cd", "4d", 0, 0.5, 0.25], ["Al", "2b", 0, 0, 0.5], ["O", "8i", 0.2011, 0.2011, 0.3854]], "relaxed_in": "r²SCAN", "starting_structure": "a calculated one from the Alexandria database"}, "values": {"host_band_gap_eV": 1.36, "stable_charges": [1, 0], "transition_levels": [{"charges": "+1/0", "above_valence_band_eV": 1.34, "below_conduction_band_eV": 0.02, "kind": "shallow donor"}]}, "ground_state": {"method": "r²SCAN", "program": "our DFT code", "energy_above_hull_meV_per_atom": 93, "magnetic_order": "none"}, "notes_on_the_results": {"notes": ["VASP then ran HSE06 on two of the defect's structures and on the perfect cell, with the atoms held. Those are the states that were stable in r²SCAN or might become so, and the hybrid hasn't tested any other charge. The valence-band top is the perfect cell's highest level, moved by r²SCAN's step from its k-point to the true top, and the gap of 1.4 eV is HSE06's by our DFT code.", "As the Fermi level rises through the gap, the defect's charge goes from +1 to 0. (+1/0) is shallow: no deeper state of its electron was found, and a hydrogen-like model with a calculated band mass of 0.24 free-electron masses binds it by roughly 0.022 eV. No negative state was found to be stable in the gap.", "Counting from the valence-band top, the study from r²SCAN's energies, in the same gap, has (+1/0) shallow, about 0.022 eV from the conduction-band bottom by a hydrogen-like model.", "At a charge of +1, it has 1 Al at 1.78 Å, where O had 1 Al at 1.77 Å, 2 Cd at 2.19 Å and 1 Ag at 2.38 Å (of which 1 Ag is now 2.84 Å away and 2 Cd are now 2.41 Å away).", "In HSE06 some of the charge is in a band at a charge of 0, so that state is left out.", "At a charge of −1 the extra electrons spread widely from each of the search's usual starting structures that settled in PBEsol, whose conduction band lies too low. So three distorted starting structures were relaxed again at a k-point where that band lies 0.91 eV higher. None gave a settled structure with those electrons localised in the gap. A DX centre isn't ruled out.", "These further numbers aren't settled. A state at a charge of 0 isn't counted, since some of the charge is in a band. If it is counted, then by HSE06's own states, at +1 and 0, (+1/0) lies 0.63 eV inside the conduction band. The energy of so spread an electron depends on the cell. At its one k-point, the perfect crystal's lowest empty level lies 0.80 eV above the conduction-band bottom, and the electron gains up to 0.14 eV by exchange with itself."], "on_the_method": {"known_error": "Twenty donors' levels were 0.13 eV from measured ones on average, but the eight deeper than 0.1 eV were 0.3 off and the worst 1.2."}}, "run_times": {"this_property": ["Our DFT code, r²SCAN single point (8 atoms, 75 k-points): 6 s on 4 vCPUs (AMD EPYC).", "Our DFT code, HSE06 single point with band energies (8 atoms, 147 k-points, bands at 2 k-points): 8.9 min on 16 vCPUs (AMD EPYC).", "Our DFT code, r²SCAN single point with band energies (8 atoms, 6×6×6 k-mesh, bands at 4 k-points): 7 s on 4 vCPUs (AMD EPYC).", "Our DFT code, r²SCAN DFPT Γ-point phonons, permittivity and Born charges with their ground state (8 atoms, 300 k-points, 9×9×9 k-mesh for the density and further k-points of its own for the field's response): 67 s on 16 vCPUs (AMD EPYC).", "Our DFT code, r²SCAN DFPT Γ-point phonons with their ground state (8 atoms, 12×12×12 k-mesh): 79 s on 16 vCPUs (AMD EPYC).", "pydefect, finite-size charge corrections, 9 runs: 2 to 3 s each on 4 vCPUs (AMD EPYC), summing to 25 s.", "Its runs, timed or not, include those on the perfect crystal, and the semilocal search for the defect's structures."]}}